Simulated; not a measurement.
{"formula": "Ca0.5Sr0.5V4O9", "space_group": "P4/n", "property": "random alloy", "of": {"alloy": "Ca1-xSrxV4O9", "x": 0.5}, "method": {"name": "r²SCAN+U (U = 1 eV on V) on a special quasirandom cell of 112 atoms, at 0 K and without the entropy of mixing; the gap is HSE06's without spin–orbit coupling, from that cell's highest filled level to its lowest empty one", "program": "The DFT code, and icet 4.0 for the arrangement", "known_error": "In our tests on seven magnetic oxides of Ti or V, HSE06's gap was 0.9 to 2.2 eV wider than the measured one."}, "notes": ["The gap is that of one small arrangement, whose outermost levels may lie on a few atoms, so it can differ in a larger cell.", "In our tests two codes' mixing energies differed by up to 1.3 meV per atom, which here would be 0.07 eV in the interaction parameter.", "HSE06 can hold up the moments of an open d shell, and open a false gap in a compound that is really a metal, or make a real gap far too wide.", "r²SCAN+U can choose the wrong magnetic order for an end member, or give one to a crystal that really has none.", "The cell holds only 4 Ca atoms, so it is a rough stand-in for a random alloy.", "The distances are means over each shared site's 8 nearest atoms.", "The formation energy is relative to fcc Ca, fcc Sr (ferromagnetic in r²SCAN, unlike the real metal; the moments lower that metal by about 8 meV per Sr atom), V's fitted energy and O₂'s fitted energy."], "caution": "Some of these results are doubtful; see the notes after them.", "structure": {"origin_choice": 2, "cell": {"a": 8.334, "c": 5.138}, "sites": [[{"Ca": 0.5, "Sr": 0.5}, "2c", 0.25, 0.25, 0.3456], ["V", "8g", 0.0373, 0.6588, 0.1262], ["O", "2a", 0.25, 0.75, 0], ["O", "8g", -0.004, 0.3247, 0.5668], ["O", "8g", 0.0426, 0.1429, 0.0315]], "relaxed_in": "r²SCAN+U", "starting_structure": "one between the relaxed CaV4O9 and SrV4O9, both begun in the structure of CaV4O9, which is a measured one from the Crystallography Open Database"}, "values": {"band_gap_eV": 3.98, "mixing_energy_meV_per_atom": 1.4, "interaction_parameter_eV_per_shared_site": 0.08, "formation_energy_eV_per_atom": -2.654, "net_spin_moment_μB_per_atom": 0.0, "mean_sizes_of_spin_moments_in_atomic_spheres_μB": {"V": 0.7}, "density_g_per_cm3": 3.83, "volume_Å3_per_atom": 12.74, "volume_above_vegards_law_percent": -0.5, "mean_nearest_neighbour_distances_Å": {"Ca–O": 2.45, "Sr–O": 2.56}}, "ground_state": {"method": "r²SCAN+U", "program": "dft", "energy_above_hull_meV_per_atom": 14}, "notes_on_the_results": {"notes": ["Among measured and predicted phases the hull is of CaV2O5 (Pmmn), Sr2V3O9 (Cc), V5O9 (P1) and VO2 (P2_1/c), and lies 13 meV per atom below the end members in this structure, from which the mixing energy is taken.", "The cell's spins were started in the antiferromagnetic order that was found for CaV4O9, with its ions' orbitals filled as in the end members. No other start was tried, so a lower state may exist, and a real alloy's spins may be disordered. The mixing energy is taken from each end member's own lowest state, which for SrV4O9 is antiferromagnetic.", "A U can give moments to a compound with one d electron that really has none, as it does the metal SrVO₃, and VO₂, whose ions really pair. An end member here has similarly small moments, so the alloy's values may share that doubt.", "The structure is the supercell's average, in CaV4O9's symmetry, and the atoms lie up to 0.09 Å from its sites. A learned potential took the relaxation's first steps, and DFT finished it."]}, "run_times": {"this_property": ["The learned potential PET-OMat, first guess at the structure, which DFT may not use, 2 runs (28 atoms): 14 to 18 s each on 4 vCPUs.", "r²SCAN+U single point, 15 runs: from 8 s (28 atoms, 24 k-points, light settings) to 93 s (28 atoms, 128 k-points, spin-polarised) on 4 vCPUs, summing to 6.7 min.", "r²SCAN+U single point, 23 runs (spin-polarised): from 10 s (28 atoms, 24 k-points, light settings) to 74 s (28 atoms, 128 k-points) on 16 vCPUs (AMD EPYC), summing to 7.0 min.", "r²SCAN+U search for the lowest filling of the orbitals, 5 runs (spin-polarised, light settings): from 29 s to 86 s (both of those: 28 atoms, 8 k-points) on 4 vCPUs (Intel Xeon), summing to 4.3 min.", "r²SCAN+U relaxation, 3 runs (spin-polarised): from 16 s (28 atoms, 24 k-points, 7 steps) to 34 s (28 atoms, 24 k-points, 5 steps) on 16 vCPUs (AMD EPYC), summing to 71 s.", "r²SCAN+U single point with band energies (56 atoms, 64 k-points, bands at 29 k-points, spin-polarised): 5 s on one H100 GPU.", "r²SCAN+U single point with band energies (56 atoms, 64 k-points, bands at 11 k-points, spin-polarised): 1.8 min on 4 vCPUs (Intel Xeon 6975P-C).", "r²SCAN+U single point, 11 runs (28 atoms): from 12 s (24 k-points, light settings) to 33 s (24 k-points, spin-polarised, light settings) on 4 vCPUs (Intel Xeon), summing to 4.7 min.", "r²SCAN+U single point, 30 runs (spin-polarised): from 9 s (28 atoms, 24 k-points, light settings) to 12 min (112 atoms, 36 k-points) on 16 vCPUs (Intel Xeon), summing to 22 min.", "r²SCAN+U relaxation, 5 runs (spin-polarised): from 16 s (28 atoms, 16 k-points, 6 steps) to 2.9 min (112 atoms, 8 k-points, 5 steps) on 16 vCPUs (Intel Xeon), summing to 4.1 min.", "r²SCAN+U single point with band energies, 4 runs (spin-polarised): from 57 s (28 atoms, 128 k-points, bands at 48 k-points) to 28 min (112 atoms, 36 k-points, bands at 49 k-points) on 16 vCPUs (Intel Xeon), summing to 41 min.", "The learned potential PET-OMat, relaxations of the shaken end members, with the choice of their supercell (112 atoms): 40 s on 4 vCPUs (Intel Xeon).", "icet and the learned potential PET-OMat, search for a special quasirandom structure, and its relaxation to start DFT from (112 atoms): 42 s on 4 vCPUs (Intel Xeon).", "HSE06 single point with band energies (112 atoms, 4 k-points, bands at 1 k-point, spin-polarised): 2.9 min on 32 vCPUs (Intel Xeon).", "Together these used 23 vCPU-hours and 5 s of an H100.", "Its runs, timed or not, include those on its pure end members."]}}